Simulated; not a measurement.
{"formula": "BaLaRh2In4", "space_group": "Amm2", "property": "plasma frequency and Fermi velocity", "method": {"name": "r²SCAN", "program": "The DFT code and BoltzTraP2 26.3.1", "known_error": "In our tests on 28 metals, its plasma frequencies missed the measured ones by 13% in the median and were mostly too high, most of all in the magnets Fe and FeSn, at 1.7 and 2.6 times the measured."}, "notes": ["BoltzTraP2 interpolated the bands from 3335 irreducible k-points. The sums over the Fermi surface are at 300 K, without spin–orbit coupling. The plasma frequency is Drude's, unscreened. All electrons are taken to have one mean free path λ, which isn't calculated. Correlations that make electrons heavier are left out."], "structure": {"cell": {"a": 8.033, "b": 4.581, "c": 10.572}, "sites": [["Ba", "2a", 0, 0, 0], ["La", "2b", 0.5, 0, 0.1089], ["Rh", "2a", 0, 0, 0.2661], ["Rh", "2b", 0.5, 0, 0.8589], ["In", "4c", 0.2018, 0, 0.7142], ["In", "4c", 0.3042, 0, 0.3989]], "relaxed_in": "r²SCAN", "starting_structure": "a calculated one from the Open Quantum Materials Database"}, "values": {"plasma_frequency_eV": 3.35, "rms_fermi_velocity_1e5_m_per_s": 5.29, "resistivity_times_mean_free_path_1e-16_ohm_m2": 24.8, "lowest_plasma_frequency_eV": 3.2, "highest_plasma_frequency_eV": 3.56, "resistivity_times_mean_free_path_along_best_axis_1e-16_ohm_m2": 21.4, "resistivity_times_mean_free_path_along_worst_axis_1e-16_ohm_m2": 27.0}, "ground_state": {"method": "r²SCAN", "program": "dft", "energy_above_hull_meV_per_atom": 33, "magnetic_order": "none"}, "notes_on_the_results": {"notes": ["The plasma frequency is 3.56 eV along b, 3.28 along a and 3.20 along c, with a root mean square of 3.35. On their own k-mesh, these sums have 0.37 states per eV and atom at the Fermi level.", "The resistivity times λ is 21.4 × 10⁻¹⁶ Ω m² along b, 26.7 along a and 27.0 along c, with a harmonic mean of 24.8."]}, "run_times": {"this_property": ["r²SCAN single point with band energies (8 atoms, 240 k-points, bands at 75 k-points): 31 s on 4 vCPUs (AMD EPYC).", "r²SCAN single point with band energies, 9 runs (8 atoms, 240 k-points): from 19 s (bands at 193 k-points) to 57 s (bands at 1,668 k-points) on 16 vCPUs (AMD EPYC), summing to 5.5 min.", "BoltzTraP2, band interpolation and Boltzmann transport, 4 runs (8 atoms, 5 bands): from 3 s (75 irreducible k-points) to 7 s (1,260 irreducible k-points) on 4 vCPUs (AMD EPYC), summing to 19 s.", "BoltzTraP2, band interpolation and Boltzmann transport (8 atoms, 5 bands, 3,335 irreducible k-points): 59 s on 32 vCPUs (AMD EPYC).", "Together these used 2.1 vCPU-hours."]}}